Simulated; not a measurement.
{"formula": "Bi2S3", "space_group": "R-3c", "property": "lattice thermal conductivity", "of": {"temperature_K": 600}, "method": {"name": "the phonons' Boltzmann equation with three-phonon, four-phonon and isotope scattering, and wave-like tunnelling between branches, on forces from r²SCAN+rVV10", "program": "The DFT code, phono3py 4.13 and FourPhonon 1.3, with our own scripts for the force constants", "known_error": "In our tests near 300 K, some in PBEsol, crystals that were too anharmonic for this method or had imaginary modes came out at 0.3 to 4 times the measured value."}, "notes": ["Wavevectors q are in the reciprocal axes of the conventional cell.", "The vibrations are calculated without spin–orbit coupling, which can shift them with such heavy atoms.", "The remaining notes are on the crystal's structure and ground state.", "Without spin–orbit coupling, the gap in r²SCAN+rVV10 of a compound of Pb, Bi or Po can be far wider than the real one, as it is in PbTe and Bi₂Te₃.", "With spin–orbit coupling a gap in r²SCAN+rVV10 is usually too narrow, so it needn't be nearer the real one than the gap without."], "caution": "Some of these results are doubtful; see the notes after them.", "values": {"conductivity_W_per_m_K": null}, "structure": {"cell": {"a": 7.13, "c": 18.655}, "sites": [["Bi", "12c", 0, 0, 0.1493], ["S", "18e", 0.2929, 0, 0.25]], "relaxed_in": "r²SCAN+rVV10", "starting_structure": "a calculated one from the Open Quantum Materials Database"}, "ground_state": {"method": "r²SCAN+rVV10", "program": "dft", "energy_above_hull_meV_per_atom": 62, "magnetic_order": "none"}, "notes_on_the_results": {"notes": ["The conductivity isn't settled, since in displacements as large as thermal motion's at 600 K the cubic forces are 30.6% of the harmonic ones, and we trust force constants of the lattice at rest only up to 30%. The fitted force constants give no imaginary phonon.", "Its phonons' widths are on average 18.4% of their frequencies, counting none as over 100%, where we trust this perturbation theory only up to 8%. The solution itself came to 0.87 W/(m K), as a mean over directions. That and the figures below may be far off, and count as no values. In our tests, crystals that were too anharmonic mostly came out at 0.4 to 0.9 times their measured conductivities, but CuI at 4 times. The force constants were fitted to the forces in 96 randomly displaced supercells, with Born charges found by perturbation theory with r²SCAN.", "By direction, the solution came to 0.85 W/(m K) in the plane of a and b, and 0.91 along c.", "The heat capacity is 1.49 MJ/(m³ K). In displacements as large as classical thermal motion's, the cubic forces are 31% of the harmonic ones. The strongest bonds set that figure, which says little of a loosely held atom. Over all the modes, most of which carry little heat, the phonons' widths are on average 18.4% of their frequencies. Four-phonon collisions make 20% of the scattering of those that carry the heat.", "Half of the heat is carried by phonons below 56 cm⁻¹, and nine tenths below 206, in a spectrum that reaches 292. Half is carried by free paths of over 1.2 nm, in modes that hold 7.6% of the heat capacity. Half is carried by phonons that are faster than 1.7 km/s, and half by those that live longer than 0.80 ps. These medians follow whichever modes still carry the heat, so more scattering can raise them.", "By frequency, in steps of 25 cm⁻¹ from zero, the shares of the heat are 27, 21, 15, 6, 5, 3, 5, 7 and 7%, with 5% above 225. By branch, counted from the lowest at each wavevector, the first 6 carry 12, 15, 13, 2, 1 and 4%, and the other 24 together 52%.", "These are the 8 modes with the largest shares of the heat on this mesh of 1,089 wavevectors, each with its number of equivalent wavevectors, its frequency, speed and lifetime, and their joint share: branch 3 at q = (1/11, 0, 0), ×6, 17 cm⁻¹, 3.4 km/s, 7.8 ps, 2.9%; branch 2 at q = (1/11, 0, 0), ×6, 9 cm⁻¹, 1.7 km/s, 29 ps, 2.7%; branch 3 at q = (1/11, 0, 1/3), ×6, 27 cm⁻¹, 3.3 km/s, 5.3 ps, 2.0%; branch 2 at q = (0, 1/11, 1/3), ×6, 11 cm⁻¹, 1.6 km/s, 19 ps, 1.6%; branch 3 at q = (0, 0, 1/3), ×2, 19 cm⁻¹, 3.1 km/s, 10 ps, 1.5%; branch 1 at q = (1/11, 0, 0), ×6, 6 cm⁻¹, 1.3 km/s, 26 ps, 1.3%; branch 3 at q = (0, 1/11, 1/3), ×6, 27 cm⁻¹, 3.1 km/s, 3.9 ps, 1.3%; branch 1 at q = (0, 1/11, 1/3), ×6, 10 cm⁻¹, 1.4 km/s, 17 ps, 1.1%. The modes nearest Γ also stand for the longer waves that the mesh misses, so their shares, and those of the lowest frequencies, depend on the mesh. The four-phonon rates are sampled at random, so the lifetime and share of a mode that is scattered mostly that way can be far off.", "It would be 12% higher without four-phonon scattering, the same with one isotope of each element, and the same by relaxation times, which treat every collision as resisting the flow. Tunnelling between modes gives 52% of it, or 0.45 W/(m K), which is left out of the shares of the heat above. Our own correction for the longest sound waves, which phono3py's mesh samples poorly, gives 3% of the conductivity. In grains of 100 nm, whose walls scatter every phonon, it is 0.84 W/(m K), or 97% as much. That includes 0.45 W/(m K) of tunnelling, which was calculated again with the walls' scattering added to the modes' widths. Of the heat in those grains, tunnelling aside, half is carried below 60 cm⁻¹ and nine tenths below 208, and the lowest three branches carry 37%. With tunnelling, the conductivity within such a grain is 0.82 W/(m K) along a, 0.82 along b and 0.88 along c. Tunnelling isn't calculated again for the mean values without four-phonon scattering and with one isotope of each element, but is held at 0.45 W/(m K).", "By the fitted force constants, the lowest optical mode at Γ is 45 cm⁻¹, moving the atoms mostly along c, with 93% of its kinetic energy on Bi; and the lowest mode of the waves that double the cell, at q = (1/2, 0, 1/2), is 22 cm⁻¹, with 79% of its kinetic energy on Bi and 21% on S. Under 40 cm⁻¹ the fit can be off by tens of cm⁻¹, and can hide a weak instability. A mode can be low because its atoms are heavy, so these shares needn't show which atom is held most loosely.", "At 600 K its phonons are strongly damped. Heat then also shifts their frequencies, which is left out, and can change the value by a third or more.", "A separate calculation of its harmonic spectrum, by frozen waves, found no imaginary mode at its own wavevectors.", "The remaining notes are on the crystal's structure and ground state.", "The crystal lies 62 meV per atom above another structure of this formula, a measured one (COD 9003474) in space group Pnma."]}, "run_times": {"this_property": ["Drawing of randomly displaced supercells: 1 s on 4 vCPUs (AMD EPYC).", "r²SCAN+rVV10 single point, 100 runs: from 6 s (30 atoms, 9 k-points) to 27 s (50 atoms, 6 k-points) on 16 vCPUs, summing to 23 min.", "r²SCAN DFPT permittivity and Born charges with their ground state (10 atoms, 4×4×4 k-mesh, 6×6×6 k-mesh for the density and further k-points of its own for the field's response): 25 s on 16 vCPUs (Intel Xeon).", "phono3py and FourPhonon, phonon Boltzmann transport with three-phonon scattering and randomly sampled four-phonon processes, after a fit of force constants to given forces (10 atoms, 1,089 three-phonon q-points): 4.2 min on 16 vCPUs (AMD EPYC).", "Together these used 7.3 vCPU-hours."]}}